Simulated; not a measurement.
{"formula": "C16H10BrNO4", "space_group": "P-1", "property": "spin–orbit splittings at the band edges", "method": {"name": "r²SCAN with spin–orbit coupling", "program": "dft", "known_error": "In our tests on 11 semiconductors with no atom heavier than tellurium, r²SCAN's split-off energies were typically 5% under the measured ones (in Carrier and Wei, arXiv:cond-mat/0403409), while its gaps are usually too narrow, and its spin splittings have had only one test against measurement (Sakano et al., arXiv:1205.3005)."}, "notes": ["The bands, and so the gap, were made self-consistent with spin–orbit coupling, with no atom moved.", "The crystal has an inversion, which with time reversal keeps every level twofold, so no band's spins are split.", "Coordinates of k are in the reciprocal axes of the conventional cell.", "The remaining notes are on the crystal's structure and ground state.", "In a crystal of molecules, the gap in r²SCAN+rVV10 was typically 35 to 45% narrower than by G₀W₀ in our tests."], "values": {"r²SCAN_gap_without_the_coupling_eV": 2.02, "r²SCAN_gap_with_the_coupling_eV": 2.02, "valence_top_at": "near k = (0.42, 0.5, −0.5)", "conduction_bottom_at": "zone-boundary point k = (0.5, 0, −0.5)", "valence_spin_splitting_meV": 0, "valence_spin_splitting_coefficient_α_eV_Å": 0, "conduction_spin_splitting_meV": 0, "conduction_spin_splitting_coefficient_α_eV_Å": 0}, "structure": {"cell": {"a": 3.767, "b": 12.154, "c": 15.571, "alpha": 110.24, "beta": 94.63, "gamma": 91.64}, "sites": [["C", "2i", -0.0246, 0.4024, 0.2081], ["C", "2i", 0.0393, 0.7177, 0.8032], ["C", "2i", 0.1051, 0.1122, 0.7125], ["C", "2i", 0.0671, 0.1978, 0.1194], ["C", "2i", 0.1363, 0.5165, 0.711], ["C", "2i", 0.1062, 0.4324, 0.1361], ["C", "2i", 0.2357, 0.451, 0.6399], ["C", "2i", 0.1878, 0.2317, 0.0496], ["C", "2i", 0.2099, 0.3485, 0.0574], ["C", "2i", 0.3138, 0.3626, 0.4744], ["C", "2i", 0.3451, 0.9265, 0.662], ["C", "2i", 0.3447, 0.3596, 0.564], ["C", "2i", 0.4161, 0.8326, 0.4929], ["C", "2i", 0.4158, 0.2689, 0.4026], ["C", "2i", 0.4498, 0.8293, 0.5821], ["C", "2i", 0.4821, 0.2607, 0.5792], ["H", "2i", 0.0289, 0.8325, 0.3199], ["H", "2i", 0.0723, 0.9187, 0.2476], ["H", "2i", 0.0526, 0.1064, 0.1135], ["H", "2i", 0.1416, 0.7452, 0.7504], ["H", "2i", 0.2073, 0.4377, 0.4613], ["H", "2i", 0.336, 0.161, 0.758], ["H", "2i", 0.3087, 0.9081, 0.4805], ["H", "2i", 0.307, 0.3759, 0.0041], ["H", "2i", 0.3921, 0.2705, 0.3334], ["H", "2i", 0.4911, 0.7396, 0.3512], ["O", "2i", 0.0236, 0.6302, 0.2051], ["O", "2i", 0.2159, 0.0147, 0.6383], ["O", "2i", 0.3038, 0.5757, 0.0827], ["O", "2i", 0.3731, 0.9274, 0.7406], ["N", "2i", 0.1466, 0.5546, 0.1418], ["Br", "2i", 0.3201, 0.1177, 0.9418]], "relaxed_in": "r²SCAN+rVV10", "starting_structure": "a measured one from the Crystallography Open Database"}, "ground_state": {"method": "r²SCAN+rVV10", "program": "dft", "energy_above_hull_meV_per_atom": 417, "magnetic_order": "none"}, "notes_on_the_results": {"notes": ["Without the coupling, neither edge is a threefold level that lies clear of the other bands, so no split-off energy is given.", "The remaining notes are on the crystal's structure and ground state.", "Its volume ends 7% smaller than in the measured structure from which it began. The calculation leaves out thermal and zero-point expansion."]}, "run_times": {"this_property": ["r²SCAN single point, 2 runs (64 atoms): 11 s (20 k-points) and 34 s (72 k-points) on 16 vCPUs (Intel Xeon).", "r²SCAN single point with band energies, 2 runs (64 atoms, 20 k-points): 18 s (bands at 71 k-points) and 36 s (bands at 53 k-points) on 16 vCPUs.", "r²SCAN+SOC single point with band energies (64 atoms, 20 k-points, with a search for the band edges over many further k-points): 44 s on 16 vCPUs (Intel Xeon).", "Together these used 38 vCPU-minutes."]}}